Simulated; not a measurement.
{"formula": "SrAgAsO4", "space_group": "Cmcm", "property": "orbital make-up of the electronic states", "method": {"name": "r²SCAN, with Löwdin's projections of the states", "program": "our DFT code", "known_error": "In our tests on 61 crystals, our DFT code and VASP agreed within 0.05 eV on a centre and 1 point on a share nine times in ten, but another choice of orbitals often changes a share by 10 to 60% of itself, and typically moves a centre by 0.1 eV, or by 0.3 for an early metal's d and 0.7 for a metal's p."}, "notes": ["Our DFT code projects the states on free atoms' orbitals, made orthogonal by Löwdin's method, and our own script averages over energy, so counts and shares are approximate.", "A shell's centre is the mean energy of the middle 80% of its filled states, over all its element's atoms, and its marks are the means around their 10% and 90% points. Its count includes its share of the bonds, so a formally empty shell has one too.", "What a shell has below the lowest energy that is counted, as in the 2s bands of N, O and F, is left out, so its count can be short.", "Energies are from the valence-band top, and states are counted down to −12 eV, or −17 for As 4s. A shell may have gaps between its marks, so its centre is a mean and needn't be a level. Weight in a distant band can pull a mark far out, and the centre too.", "The shares of the highest filled and the lowest empty state are means over any states that are degenerate with them. Those within 0.3 eV can differ, since a flatter band nearby can outweigh that state.", "The empty d shell of Sr is projected on for the shares, and not for the counts.", "The d shell of Sr is wide enough to take in part of the neighbours' states, so its weight in the filled states can be too high.", "The remaining notes are on the crystal's structure and ground state.", "r²SCAN puts Cu's and Ag's filled d levels too high, so such a compound's gap is typically 0.8 to 1.5 eV too narrow, and can close."], "caution": "Some of these results are doubtful; see the notes after them.", "structure": {"cell": {"a": 6.1, "b": 9.677, "c": 7.206}, "sites": [["Ag", "4c", 0, 0.3146, 0.25], ["Sr", "4a", 0, 0, 0], ["As", "4c", 0, 0.647, 0.25], ["O", "8f", 0, 0.2521, 0.5593], ["O", "8g", 0.2231, 0.541, 0.25]], "relaxed_in": "r²SCAN", "starting_structure": "a calculated one, made by putting other elements into a structure from the Materials Project or the Crystallography Open Database and relaxing it with the learned potential PET-OMat"}, "values": {"filled_shells": {"Ag 4d": {"electrons_per_atom": 9.9, "centre_eV": -1.74, "lower_mark_eV": -3.2, "upper_mark_eV": -0.6}, "As 4s": {"electrons_per_atom": 0.5, "centre_eV": -8.81, "lower_mark_eV": -9.3, "upper_mark_eV": -8.7}, "As 4p": {"electrons_per_atom": 1.2, "centre_eV": -5.36, "lower_mark_eV": -5.7, "upper_mark_eV": -3.7}, "O 2p": {"electrons_per_atom": 5.1, "centre_eV": -3.08, "lower_mark_eV": -6.0, "upper_mark_eV": -1.1}}, "shares_within_0.3_eV_of_the_valence_band_top_percent": {"Ag 4d": 52, "O 2p": 43, "Sr 4d": 1, "the rest": 4}, "shares_within_0.3_eV_of_the_conduction_band_bottom_percent": {"O 2p": 7, "As 4s": 5, "Ag 4d": 3, "As 4p": 1, "the rest": 84}, "shares_of_the_highest_filled_state_percent": {"Ag 4d": 50, "O 2p": 46, "Sr 4d": 1, "the rest": 3}, "shares_of_the_lowest_empty_state_percent": {"As 4s": 5, "O 2p": 4, "Ag 4d": 3, "As 4p": 1, "the rest": 87}}, "ground_state": {"method": "r²SCAN", "program": "our DFT code", "energy_above_hull_meV_per_atom": 37, "magnetic_order": "none"}, "notes_on_the_results": {"notes": ["The rest of the states lies in shells that aren't named, such as most elements' outer s, or in no orbital, as between the atoms. At the conduction-band bottom it is so large that the named shells are a poor description. Most metals' empty p shells aren't projected on, so their neighbours' counts and shares take in part of that weight."]}, "run_times": {"this_property": ["Our DFT code, r²SCAN single point with density of states, 2 runs (14 atoms, 100 k-points, 968-point k-mesh for the density of states): 15 to 21 s each on 16 vCPUs (AMD EPYC).", "Of these, the runs added for the analysis of the shells (methods run: r²SCAN) used 4.0 vCPU-minutes.", "Of these, the runs added for the analysis of the band edges (methods run: r²SCAN) used 5.6 vCPU-minutes.", "A calculation may also rest on runs that weren't added for it."]}}